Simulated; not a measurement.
{"formula": "MgRh2Ir", "space_group": "Imm2", "property": "Mössbauer parameters", "of": {"nucleus": "193Ir"}, "method": {"name": "r²SCAN", "program": "dft", "known_error": "These runs use's own PAW data, which differ from the ground state's."}, "notes": ["Spin–orbit coupling is left out, which can move the gradients at and beside Ir. In our tests it moved some heavy elements' by next to nothing, and Bi's in Bi₂Se₃ by over half."], "structure": {"cell": {"a": 2.746, "b": 8.715, "c": 4.752}, "sites": [["Mg", "2a", 0, 0, 0], ["Rh", "4d", 0, 0.2449, 0.3238], ["Ir", "2b", 0, 0.5, 0.0134]], "relaxed_in": "r²SCAN", "starting_structure": "a calculated one from the Open Quantum Materials Database"}, "values": {"sites": {"Ir": {"isomer_shift_mm_per_s": 0.71, "quadrupole_splitting_mm_per_s": 0.53, "Vzz_1e21_V_per_m2": 3.2, "asymmetry": 0.68, "Vzz_axis": "along c"}}}, "ground_state": {"method": "r²SCAN", "program": "dft", "energy_above_hull_meV_per_atom": 7, "magnetic_order": "none"}, "notes_on_the_results": {"notes": ["The parameters are for atoms at rest. Velocities are for the γ ray of 73 keV. The splitting has the sign of eQVzz, for the ground level's tabulated quadrupole moment Q of +751 mb (Stone, IAEA, INDC(NDS)-0833, 2021).", "By Löwdin's projections in the DFT code, Ir's d orbitals hold 8.11 electrons, and dxy + dx²−y² − (dxz + dyz)/2 − dz² is −0.36, with z along the axis of Vzz. These counts move charge from anions to cations, so they compare only between sites with like neighbours, and to about 0.03 electron. A positive imbalance makes Vzz more positive, but uneven p orbitals, which aren't counted, often outweigh it.", "The isomer shift is against Ir metal, from the density at the nucleus by a straight line that is fitted to the measured shifts of 7 sites. So few sites make the known error itself unsure, and five of them are complex ions, which we calculated in salts of our own choice."]}, "run_times": {"this_property": ["r²SCAN single point with electric field gradients (4 atoms, 18,432 k-points): 2.2 min on 4 vCPUs (Intel Xeon).", "r²SCAN single point with electric field gradients on a coarser k-mesh as a check (4 atoms, 7,680 k-points): 80 s on 4 vCPUs (Intel Xeon).", "r²SCAN single point (4 atoms, 3,888 k-points): 43 s on 4 vCPUs (AMD EPYC).", "Together these used 17 vCPU-minutes."]}}